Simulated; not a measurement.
{"formula": "AlTaO4", "space_group": "I4_1/a", "property": "elastic stiffness", "method": {"name": "r²SCAN, from the stresses under strains of about 1% with the atoms relaxed, at 0 K", "program": "dft", "known_error": "In our tests of r²SCAN on semiconductors and insulators without moments, the bulk modulus was typically 6% from the measured one (167 crystals), and the shear modulus 4%, mostly too high (57)."}, "notes": ["The constants are the independent ones, in Voigt's notation, with x along a and y in the plane of a and b.", "The first three moduli are a polycrystal's, as Hill's means of Reuss's and Voigt's bounds, and they give the sound speeds and the Debye temperature. The hydrostatic bulk modulus is a single crystal's, in the limit of zero pressure. The minimum conductivity is Cahill's estimate of what vibrations alone would carry in the same solid fully disordered, at high temperature, and isn't the crystal's.", "An elastically stable crystal can still have unstable vibrations.", "The values leave out spin–orbit coupling.", "The remaining notes are on the crystal's structure and ground state.", "In a wide-gap oxide of Ti, V, Nb, Ta, Mo or W, the gap in r²SCAN is typically 0 to 15% below the measured edge of absorption, by our tests."], "structure": {"origin_choice": 2, "cell": {"a": 4.763, "c": 10.13}, "sites": [["Al", "4a", 0, 0.25, 0.125], ["Ta", "4b", 0, 0.25, 0.625], ["O", "16f", 0.1849, 0.0276, 0.7959]], "relaxed_in": "r²SCAN", "starting_structure": "a calculated one from the Open Quantum Materials Database"}, "values": {"bulk_modulus_GPa": 258, "shear_modulus_GPa": 84.1, "young_modulus_GPa": 228, "poisson_ratio": 0.35, "elastically_stable": true, "elastic_constants_GPa": {"C11": 517, "C12": 187, "C13": 153, "C33": 348, "C44": 65.7, "C66": 49.7, "C16": 33.0}, "density_g_per_cm3": 7.86, "hydrostatic_bulk_modulus_GPa": 252, "bulk_modulus_bounds_GPa": [252, 263], "shear_modulus_bounds_GPa": [72.9, 95.4], "universal_anisotropy_index": 1.6, "bulk_over_shear_modulus": 3.06, "young_moduli_along_x_y_z_GPa": [381, 381, 281], "linear_compressibilities_along_x_y_z_per_TPa": [0.98, 0.98, 2.01], "longitudinal_sound_speed_km_per_s": 6.86, "transverse_sound_speed_km_per_s": 3.27, "mean_sound_speed_km_per_s": 3.68, "debye_temperature_K": 516, "minimum_lattice_thermal_conductivity_W_per_m_K": 1.7}, "measured": ["Measured on AlTaO4 (alumotantite, Pbcn): density 7.47 g/cm³."], "ground_state": {"method": "r²SCAN", "program": "dft", "energy_above_hull_meV_per_atom": 58, "magnetic_order": "none"}, "notes_on_the_results": {"notes": ["The remaining notes are on the crystal's structure and ground state.", "The crystal's relaxation began in space group C2/c with 12 atoms in the primitive cell, and ended within 0.03 Å of the higher symmetry of space group I4_1/a.", "The crystal lies 58 meV per atom above another structure of this formula, a measured one (COD 9004254) in space group Pbcn."]}, "run_times": {"this_property": ["r²SCAN relaxation in a fixed cell for the elastic constants, 9 runs (12 atoms, 144 k-points): from 5 s to 18 s (both of those: 5 steps) on 16 vCPUs, summing to 97 s."]}}